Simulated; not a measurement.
{"formula": "Pt2Cu5", "space_group": "C2/m", "property": "relaxed structure and formation energy", "method": {"name": "r²SCAN", "program": "our DFT code", "known_error": "On alloys and other crystals with few anions or none in our tests, it missed measured formation enthalpies by 0.05 eV per atom and volumes by 1.5% on average. Its competing phases and elements may have used any of our builds. Put on one zero, their energies agreed within 0.13 meV per atom in nine of ten, but about one magnetic run in fifty ended in another state."}, "notes": ["A learned potential took the relaxation's first steps, and DFT finished it. No distortion of lower symmetry was looked for, except any that an order of spins or orbitals brings, so the crystal may be unstable against one.", "The values with spin–orbit coupling rest on a further run, with no atom moved. All the others leave it out. In our tests on six compounds, our DFT code and VASP differed by 0.01 eV per atom on average in the coupling's effect on the formation energy.", "The hull is built from a list of measured and predicted phases of these elements, in the same method. Most of those were relaxed by a learned potential and then loosely by DFT, which in a few left the potential's cell as it was.", "In our tests the cohesive energies of 22 transition metals missed by 0.4 eV per atom on average, and a compound carries its elements' errors in proportion.", "The states at the Fermi level are averaged over about 0.1 eV.", "A label such as Cu1 counts that element's sites, in the structure's order.", "The formation energy is relative to fcc Pt and fcc Cu.", "Our list of phases has no other structure of this formula, so none was compared."], "values": {"formation_energy_eV_per_atom": -0.128, "energy_above_hull_meV_per_atom": 35, "cohesive_energy_eV_per_atom": 4.53, "band_gap_eV": 0.0, "states_at_fermi_level_per_eV_per_atom": 0.31, "unenhanced_sommerfeld_coefficient_mJ_per_K2_per_mol_of_atoms": 0.73, "density_g_per_cm3": 13.26, "volume_Å3_per_atom": 12.67, "magnetic_order": "none", "formation_energy_with_spin_orbit_eV_per_atom": -0.118, "band_gap_with_spin_orbit_eV": 0.0, "states_at_fermi_level_with_spin_orbit_per_eV_per_atom": 0.31, "dimensions_of_bonding": 3, "is_polar": false, "nearest_neighbours_Å": {"Cu–Cu": 2.5, "Pt–Cu": 2.56}, "neighbours": {"Pt": "10 Cu at 2.56 to 2.67 Å and 2 Pt at 2.74 Å [cuboctahedron]", "Cu1": "6 Cu (2 at 2.57 and 4 at 2.68 Å) and 6 Pt (4 at 2.62 and 2 at 2.65 Å) [cuboctahedron]", "Cu2": "9 Cu at 2.50 to 2.69 Å and 3 Pt (1 at 2.56 and 2 at 2.60 Å) [cuboctahedron]", "Cu3": "8 Cu at 2.50 to 2.68 Å and 4 Pt (1 at 2.58, 2 at 2.64 and 1 at 2.67 Å) [cuboctahedron]"}, "lowest_mixture_of_other_formulas": [{"formula": "PtCu3", "space_group": "P4/mmm", "share_of_atoms": 0.857, "formation_energy_eV_per_atom": -0.16, "structure_is_by_analogy": true}, {"formula": "PtCu", "space_group": "R-3m", "share_of_atoms": 0.143, "formation_energy_eV_per_atom": -0.184, "structure_is_from": "the Materials Project"}], "energy_above_that_mixture_meV_per_atom": 35}, "structure": {"cell": {"a": 8.175, "b": 3.787, "c": 5.789, "beta": 98.26}, "sites": [["Pt", "4i", 0.2908, 0, 0.8468], ["Cu", "2a", 0, 0, 0], ["Cu", "4i", 0.1373, 0, 0.429], ["Cu", "4i", 0.4248, 0, 0.2959]], "relaxed_in": "r²SCAN", "before_relaxation": {"source": "a calculated one from the Alexandria database", "space_group": "C2/m", "cell": {"a": 8.29, "b": 3.822, "c": 5.86, "beta": 98.08}, "sites": [["Pt", "4i", 0.2907, 0, 0.8472], ["Cu", "2a", 0, 0, 0], ["Cu", "4i", 0.1379, 0, 0.4298], ["Cu", "4i", 0.4252, 0, 0.2945]]}}, "notes_on_the_results": {"notes": ["The relaxed crystal is itself among the listed phases, one from Alexandria.", "No lower state came from starting with parallel spins."]}, "run_times": {"relaxation_and_ground_state": ["The learned potential PET-MAD, first guess at the structure, which DFT may not use (7 atoms): 15 s on 4 vCPUs (AMD EPYC).", "Our DFT code, r²SCAN single point, 5 runs (7 atoms): from 7 s (108 k-points, spin-polarised) to 46 s (400 k-points, spin-polarised, light settings) on 4 vCPUs, summing to 1.8 min.", "Our DFT code, r²SCAN relaxation (7 atoms, 480 k-points, 6 steps): 18 s on 4 vCPUs (AMD EPYC 9R45).", "Our DFT code, r²SCAN single point with band energies (7 atoms, 576 k-points, bands at 710 k-points): 33 s on 4 vCPUs (Intel Xeon 6975P-C).", "Our DFT code, r²SCAN single point with density of states (7 atoms, 240 k-points, 1,920-point k-mesh for the density of states): 12 s on 16 vCPUs (Intel Xeon Platinum 8259CL).", "Our DFT code, r²SCAN+SOC single point with density of states (7 atoms, 240 k-points, 1,920-point k-mesh for the density of states): 4 s on one H100 GPU.", "Together these used 15 vCPU-minutes and 4 s of an H100."]}}